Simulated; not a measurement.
{"formula": "YNi4As", "space_group": "Cmmm", "property": "orbital make-up of the electronic states", "method": {"name": "r²SCAN, with Löwdin's projections of the states", "program": "our DFT code", "known_error": "In our tests on 61 crystals, our DFT code and VASP agreed within 0.05 eV on a centre and 1 point on a share nine times in ten, but another choice of orbitals often changes a share by 10 to 60% of itself, and typically moves a centre by 0.1 eV, or by 0.3 for an early metal's d and 0.7 for a metal's p."}, "notes": ["Our DFT code projects the states on free atoms' orbitals, made orthogonal by Löwdin's method, and our own script averages over energy, so counts and shares are approximate.", "A shell's centre is the mean energy of the middle 80% of its filled states, over all its element's atoms, and its marks are the means around their 10% and 90% points. Its count includes its share of the bonds, so a formally empty shell has one too.", "Energies are from the Fermi level, and states are counted down to −12 eV, or −17 for Y 4d, As 4s and As 4p. A shell may have gaps between its marks, so its centre is a mean and needn't be a level. Weight in a distant band can pull a mark far out, and the centre too.", "Densities of states are of both spins, and are converged to about 5%, except beside narrow peaks and in dips. Those at the Fermi level are averaged over about 0.1 eV, so beside a steep edge they take in its tail.", "The rest of the states lies in shells that aren't named, such as most elements' outer s, or in no orbital, as between the atoms. Most metals' empty p shells aren't projected on, so their neighbours' counts and shares take in part of that weight.", "The d shell of Y is wide enough to take in part of the neighbours' states, so its weight in the filled states and at the Fermi level can be too high."], "structure": {"cell": {"a": 5.01, "b": 8.264, "c": 3.97}, "sites": [["Y", "2a", 0, 0, 0], ["Ni", "4f", 0.25, 0.25, 0.5], ["Ni", "4i", 0, 0.3353, 0], ["As", "2c", 0.5, 0, 0.5]], "relaxed_in": "r²SCAN", "starting_structure": "a calculated one, made by putting other elements into a structure from the Materials Project or the Crystallography Open Database and relaxing it with the learned potential PET-OMat"}, "values": {"filled_shells": {"Y 4d": {"electrons_per_atom": 2.3, "centre_eV": -2.92, "lower_mark_eV": -7.0, "upper_mark_eV": -0.6}, "Ni 3d": {"electrons_per_atom": 8.9, "centre_eV": -1.99, "lower_mark_eV": -3.6, "upper_mark_eV": -0.8}, "As 4s": {"electrons_per_atom": 1.6, "centre_eV": -12.8, "lower_mark_eV": -13.4, "upper_mark_eV": -7.5}, "As 4p": {"electrons_per_atom": 3.8, "centre_eV": -5.32, "lower_mark_eV": -7.1, "upper_mark_eV": -1.9}}, "states_at_the_fermi_level_per_eV_per_atom": 0.69, "mean_states_per_eV_per_atom_in_ranges_from_the_fermi_level": {"−1.5 to 0 eV": 1.7, "−0.3 to 0 eV": 0.68, "0 to 0.3 eV": 0.67, "0 to 1.5 eV": 0.51}, "shares_at_the_fermi_level_percent": {"Ni 3d": 66, "Y 4d": 11, "As 4p": 8, "As 4s": 1, "the rest": 13}, "states_at_the_fermi_level_per_eV_per_atom_of_its_element": {"Y 4d": 0.47, "Ni 3d": 0.68, "As 4s": 0.048, "As 4p": 0.33}}, "ground_state": {"method": "r²SCAN", "program": "our DFT code", "energy_above_hull_meV_per_atom": 110, "magnetic_order": "none"}, "notes_on_the_results": {"notes": ["Within 1.5 eV of the Fermi level the density of states, per eV and atom and averaged over about 0.1 eV, is highest (3.27) at −1.10 eV. It stays above half of that from −1.48 to −0.73 eV. Within 1.5 eV of the Fermi level it is lowest (0.35) at the upper end of that range."]}, "run_times": {"this_property": ["Our DFT code, r²SCAN single point with density of states (6 atoms, 576 k-points, 3,825-point k-mesh for the density of states): 16 s on 16 vCPUs (AMD EPYC)."]}}